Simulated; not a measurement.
{"formula": "RhAsP", "space_group": "P2_1/c", "property": "refractive index and optical absorption", "method": {"name": "r²SCAN by independent particles, moved to HSE06's gap, without excitons, local fields, phonons or spin–orbit coupling", "program": "dft", "known_error": "In our tests on 54 crystals with direct gaps over 1.2 eV, it missed the refractive index measured below the gap by 3% on average, while Abbe numbers were about a quarter too high, and absorption near the edge was often only half the measured."}, "notes": ["The onsets share the error of HSE06's gap. In our tests on 13 compounds of Ru, Rh or Os without moments, to which it gave under 2.3 eV, HSE06's gap was always wider than the measured one, by 0.35 eV on average.", "Coordinates of k are in the reciprocal axes of the conventional cell."], "values": {"refractive_index_at_long_wavelengths": 4.43, "electronic_permittivity": 19.6, "refractive_index_at_589_nm": 4.89, "refractive_index_at_589_nm_by_polarisation": {"along b": 4.68, "at 17° from a": 4.6, "at 40° from c": 5.38}, "birefringence_at_long_wavelengths": 0.235, "birefringence_at_589_nm": 0.776, "abbe_number": null, "onset_of_direct_absorption_at_1_per_μm_eV": 1.04, "onset_above_band_gap_eV": 0.13, "onset_of_direct_absorption_at_10_per_μm_eV": 1.52, "direct_absorption_at_589_nm_per_μm": 30, "efficiency_of_an_ideal_solar_cell_0.5_μm_thick_by_direct_absorption_percent": 25.9}, "structure": {"cell": {"a": 5.943, "b": 5.95, "c": 5.999, "beta": 112.81}, "sites": [["Rh", "4e", 0.2179, 0.0088, 0.208], ["As", "4e", 0.3407, 0.6222, 0.1376], ["P", "4e", 0.1587, 0.1281, 0.8199]], "relaxed_in": "r²SCAN", "starting_structure": "a calculated one, made by putting other elements into a structure from the Materials Project or the Crystallography Open Database and relaxing it with the learned potential PET-OMat"}, "ground_state": {"method": "r²SCAN", "program": "dft", "energy_above_hull_meV_per_atom": 0, "magnetic_order": "none"}, "notes_on_the_results": {"notes": ["Every transition is moved up by 0.32 eV, which makes the least direct gap 1.00 eV, as in HSE06. The band gap in HSE06 is 0.91 eV, and without phonons nothing is absorbed between the two.", "The transition across r²SCAN's least direct gap, at a point near k = (0.41, 0.48, −0.55), is weak: its Kane energy 2|p|²/m is 0.47 eV, as a mean over polarisations. Several states lie at each end, and the Kane energy is summed over those at one end. The first transition at that point whose mean Kane energy is 1 eV or more lies 0.62 eV higher.", "Some polarisation reaches 1 per μm at 1.02 eV, and at 1.34 eV all of them do, a spread of 0.32 eV. The first polarisation lies perpendicular to the bc plane and the last along c, 88° apart.", "Up to 8 eV, the mean ε₂, smoothed, has a peak of 27 at 4.0 eV.", "Light of 589 nm lies above the direct gap, so the index there is the real part of a complex one, which we haven't tested and which can change fast with the wavelength. The mean index doesn't rise from 656 nm to 486, where it is 5.04 and 4.98, so it has no Abbe number.", "Sunlight (AM1.5G) offers 52.1 mA/cm² above the band gap of 0.91 eV, of which a film 500 nm thick on a mirror, with no reflection at its front, absorbs 45.5 by direct transitions. With only the radiative loss of a perfect absorber with that gap, a film's efficiency would be 25.9%.", "The remaining notes are on the crystal's structure and ground state.", "At its size, the gap in r²SCAN is typically 20 to 40% too narrow, by our tests, and can be under half the real one."]}, "run_times": {"this_property": ["HSE06 single point with band energies (12 atoms, 80 k-points, bands at 11 k-points): 42 s on 16 vCPUs (AMD EPYC).", "r²SCAN single point with independent-particle optics, 2 runs (12 atoms, 180 k-points): 37 s (1 k-point for the optics, 37 empty bands) and 18 min (61 empty bands) on 4 vCPUs (AMD EPYC).", "Together these used 84 vCPU-minutes."]}}